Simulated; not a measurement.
{"what": "Modifying a surface, as before an etch: OH replaced by Br, on GaN(10-10), with one OH on each top Ga and one H on each top N", "coverage": "2 exchanges in the cell, which is 2.0 per nm², or 1/3 for each (1×1) cell of the unreconstructed face", "series": "The coverage changes, through 1, 2, 4 and 6 in the cell.", "method": "Plane-wave PAW DFT in our DFT code, with a smooth cutoff centred on 570 eV, a Γ-centred 2×2 mesh, a dipole correction, and Gaussian smearing of 0.02 eV, extrapolated to zero. Slabs and gases were relaxed in r²SCAN+rVV10. RPBE, rev-vdW-DF2 and HSE06 are single points on the r²SCAN+rVV10 structures and lattice, and of those only rev-vdW-DF2 has dispersion. The cell keeps the untreated lattice, so a modified layer can be strained. Energies have no zero-point, thermal or spin–orbit terms, and none is a barrier. Each slab's energy had a search for lower electronic states, spin-polarised ones included (a lighter one in HSE06). Each gas is the lowest of a few shapes, in each functional's own lowest spin, which needn't be the measured ground state.", "starting_surface": "Ga₄₈H₂₄N₄₈O₁₂, over 98.6 Å². The slab was cut from the bulk crystal, with 4 bilayers and the same ending on its back. That and the lowest 2 bilayers are held. The best arrangements from annealing with the learned potential PET-MAD-S were at most 0.01 eV lower in DFT.", "search": "Basin hopping with short anneals, on the learned potentials PET-MAD-XS and PET-MAD-S (1.6), which have no spin, tried 6,525 structures, with the added atoms on the surface, in its bonds and beneath it. The lowest structures with other added elements were also tried here, first on a learned potential. The surface's own atoms could move, but none was added or lost beyond the exchange, which fixes only the net composition. A structure didn't count if a molecule had come off (but for a hydride that hydrogen bonds hold), if two like added atoms had bonded, if one lay among the held atoms, or if it stood over 6 Å above the starting top. DFT calculated 10 of them and relaxed 9, with PET-MAD-S choosing the optimiser's steps. The lowest in this cell needn't be the real surface's form, nor one that it can reach.", "known_errors": "This surface's values haven't been checked against measurements. On elemental metals, r²SCAN+rVV10 overbound 14 measured adatoms by a mean 12% of their bonds (0.41 eV), and RPBE erred by 5%. Against nine measured enthalpies of reactions among main-group gases, the bare electronic energies were off by a mean 2% (0.16 eV) in r²SCAN+rVV10, 8% in RPBE, 5% in rev-vdW-DF2 and 2% in HSE06. Against four of tungsten's fluorides, which also lack spin–orbit coupling, r²SCAN+rVV10 overbound by a mean 7% (0.9 eV). Removal energies haven't been checked against measurements, and aren't etch rates. They can jump by several eV between coverages, with how well the hole heals. Of about 1,600 whose remaining atoms another calculation also reached, a fifth were over 10% lower with the rest in its lowest known form. RPBE's removal energies can be far below the others'. In one test each on Si, TiN and HfO₂, relaxing the slabs in RPBE at its own volume raised them by 1, 5 and 19% (up to 0.65 eV), which closed under a fifth of that difference. A second search, twice as hard and from another seed, ended over 0.05 eV a cell above or below the first in 3 of 78 plain overlayers, and in 33 of 76 rebuilt layers. Those 33 differed by a median 3% of the mean reaction energy (0.04 eV), and four by over 10%. On the same structures and one k-point, VASP differed from our DFT code by a mean 0.7% in both 173 reaction energies (0.01 eV) and 100 removal energies (0.03 eV).", "lowest_structure_in_r²SCAN+rVV10": "The added atoms lie on the surface, and break none of its back bonds.", "reaction_energies_eV (negative is downhill)": [{"reaction": "OH(surface) + HBr(g) → Br(surface) + H₂O(g)", "mean_from_the_starting_surface": {"r²SCAN+rVV10": -0.66, "RPBE": -0.5, "rev-vdW-DF2": -0.62, "HSE06": -0.61}, "methods_on_its_sign": "they agree", "mean_from_1_to_2_in_the_cell": {"r²SCAN+rVV10": -0.63, "RPBE": -0.46, "rev-vdW-DF2": -0.59, "HSE06": -0.59}}, {"reaction": "OH(surface) + 1/2 Br₂(g) → Br(surface) + 1/2 O₂(g) + 1/2 H₂(g)", "mean_from_the_starting_surface": {"r²SCAN+rVV10": 1.3, "RPBE": 1.39, "rev-vdW-DF2": 1.36, "HSE06": 1.46}, "methods_on_its_sign": "they agree"}], "the_modified_layer": {"about": "All in r²SCAN+rVV10, as means over each group. For the surface's own atoms, two numbers are the values before and after the modification. Bonds are judged by distance. A back bond joins two of the starting surface's atoms, other than H and terminal groups, and counts as broken once it's 25% longer or another atom has gone into it. ICOHP (more negative for a stronger covalent bond, and not a bond energy) and the bond order ICOBI come from our DFT code's own, still provisional projection, and compare only between bonds of the same elements. Bader's charges are left out where their basins are in doubt. Löwdin's depend on the projection, and show only trends.", "added_atoms": [{"atoms": "2 Br, bonded to 1 Ga", "height_over_those_Å": 2.26, "Bader_charge_e": -0.56, "Löwdin_charge_e": -0.22, "Br–Ga": {"length_Å": 2.339, "ICOHP_eV": -6.17, "ICOBI": 0.85}}], "lowest_and_highest_added_atom_over_the_starting_top_Å": [0.09, 0.09], "mean_distance_to_the_nearest_like_added_atom_Å": {"Br": 5.17}, "the_surface's_atoms": [{"atoms": "2 Ga, bonded to 1 Br of the added atoms", "rise_Å": -0.02, "Bader_charge_e": [1.75, 1.62], "change_of_Löwdin_charge_e": -0.19, "back_bonds_an_atom": {"before": 3.0, "kept": 3.0}, "kept_back_bonds": {"to": "N", "length_Å": [1.946, 1.936], "ICOHP_eV": [-5.52, -5.58], "ICOBI": [0.641, 0.664]}}], "broken_back_bonds_in_the_cell": 0}, "levels_eV": {"about": "The edges are the highest filled and lowest empty levels on the mesh, from the vacuum over the top face. The whole slab's are often states of its untreated back, so the upper half's take only levels with a third or more of their weight above about the starting slab's middle, and can jump by 1 eV or more as a level crosses that share. They are a thin slab's, which may be surface states, and aren't the bulk's ionisation energy or electron affinity.", "edges": {"r²SCAN+rVV10": {"before": {"whole_slab": [-6.52, -3.6], "upper_half": [-6.52, -3.6]}, "after": {"whole_slab": [-7.01, -4.07], "upper_half": [-7.01, -4.07]}}, "HSE06": {"before": {"whole_slab": [-7.1, -3.27], "upper_half": [-7.1, -3.27]}, "after": {"whole_slab": [-7.58, -3.74], "upper_half": [-7.58, -3.74]}}}, "rise_of_the_vacuum_level_over_the_held_atoms'_potential": {"r²SCAN+rVV10": 0.49, "RPBE": 0.47, "rev-vdW-DF2": 0.45, "HSE06": 0.49}}, "other_structures": {"others_that_r²SCAN+rVV10_relaxed_to_within_0.01_to_0.2_eV_a_cell": 6, "some_with_other_sites_or_bonds (which needn't be the next lowest)": [{"r²SCAN+rVV10_energy_above_this_one_eV_a_cell": 1.46, "added_atoms": "2 Br bonded to 1 Ga. Broken bonds of the surface's own: 2. New ones: 2."}]}, "structure": {"about": "Relaxed in r²SCAN+rVV10, in Cartesian Å, and without its 90 deepest atoms.", "cell": [[10.845, 0.0, 0.0], [-4.937, 9.095, 0.0], [0.0, 0.0, 33.0]], "added": ["Br 8.42 0.92 15.60", "Br 5.95 5.47 15.60"], "others": ["H 3.69 4.23 15.59", "H 1.22 8.78 15.59", "H -1.08 7.34 15.36", "H 1.39 2.79 15.36", "O -1.85 6.87 15.01", "O 0.62 2.32 15.01", "O 0.62 8.30 15.01", "O 3.09 3.76 15.01", "H 7.14 3.50 14.25", "H 4.67 8.05 14.25", "H 4.30 2.02 14.24", "H 1.83 6.57 14.24", "H -0.95 5.09 14.24", "H 1.52 0.54 14.24", "Ga -2.27 7.55 13.39", "Ga 0.20 3.00 13.39", "Ga 0.49 9.06 13.35", "Ga 2.95 4.51 13.35", "Ga 8.22 1.50 13.35", "Ga 5.75 6.05 13.35", "N -0.74 4.71 13.30", "N 1.73 0.16 13.30", "N 4.51 1.68 13.29", "N 2.04 6.23 13.29", "N 7.30 3.20 13.28", "N 4.83 7.75 13.28", "N -3.40 6.26 12.44", "N -0.93 1.71 12.44", "N 7.12 0.20 12.43", "N 4.66 4.74 12.43", "Ga -2.46 4.57 12.43", "Ga 0.01 0.02 12.43", "Ga 5.57 3.04 12.42", "Ga 3.10 7.59 12.42", "Ga 0.31 6.07 12.42", "Ga 2.78 1.53 12.42", "N -0.60 7.78 12.39", "N 1.87 3.23 12.39"]}, "second_code": {"method": "r²SCAN+rVV10 single points on the same structures, in our DFT code and in VASP (600 eV), in eV. Both use one k-point, so they compare the codes and aren't converged values.", "OH(surface) + HBr(g) → Br(surface) + H₂O(g)": {"our DFT code": -0.66, "VASP": -0.67}}, "run_times": ["r²SCAN+rVV10 relaxation of the starting surface in our DFT code, with other functionals' single points (132 atoms): 1,837 s on 16 vCPUs (Intel Xeon).", "r²SCAN+rVV10 relaxations of a gas in our DFT code, with other functionals' single points, 5 runs (2 to 3 atoms): 29 to 800 s each on 8 vCPUs (AMD EPYC).", "relaxations with the treatment undone, on the learned potential PET-MAD-S (1.6): 375 s on 16 vCPUs (AMD EPYC 9755).", "HSE06 single points in our DFT code, from r²SCAN+rVV10's states, 2 runs (130 to 132 atoms): 40 to 55 s each on one H100.", "basin hopping on the learned potentials PET-MAD-XS and PET-MAD-S (1.6), 2 runs (130 atoms): 1,215 to 1,810 s each on 16 vCPUs (AMD EPYC, Intel Xeon).", "r²SCAN+rVV10 relaxations of a coverage's candidates in our DFT code, with other functionals' single points (130 atoms): 2,153 s on 16 vCPUs (Intel Xeon).", "relaxations with a learned potential, and not DFT (130 atoms): 1 s on one shared H100.", "a look for atoms to remove, on the learned potential PET-MAD-S (1.6): 1 s on 16 vCPUs (AMD EPYC).", "single point with r²SCAN+rVV10 in our DFT code, 2 runs (130 to 132 atoms): 50 to 172 s each on 16 vCPUs (AMD EPYC, Intel Xeon)."]}